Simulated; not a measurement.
{"formula": "RbLi2PbF5", "space_group": "P4/mmm", "property": "orbital make-up of the electronic states", "method": {"name": "r²SCAN, with Löwdin's projections of the states", "program": "our DFT code", "known_error": "In our tests on 61 crystals, our DFT code and VASP agreed within 0.05 eV on a centre and 1 point on a share nine times in ten, but another choice of orbitals often changes a share by 10 to 60% of itself, and typically moves a centre by 0.1 eV, or by 0.3 for an early metal's d and 0.7 for a metal's p."}, "notes": ["Our DFT code projects the states on free atoms' orbitals, made orthogonal by Löwdin's method, and our own script averages over energy, so counts and shares are approximate.", "A shell's centre is the mean energy of the middle 80% of its filled states, over all its element's atoms, and its marks are the means around their 10% and 90% points. Its count includes its share of the bonds, so a formally empty shell has one too.", "What a shell has below the lowest energy that is counted, as in the 2s bands of N, O and F, is left out, so its count can be short.", "Energies are from the valence-band top, and states are counted down to −12 eV, or −17 for Rb 4p and Pb 6s. A shell may have gaps between its marks, so its centre is a mean and needn't be a level. Weight in a distant band can pull a mark far out, and the centre too.", "The shares of the highest filled and the lowest empty state are means over any states that are degenerate with them. Those within 0.3 eV can differ, since a flatter band nearby can outweigh that state.", "The rest of the states lies in shells that aren't named, such as most elements' outer s, or in no orbital, as between the atoms. Most metals' empty p shells aren't projected on, so their neighbours' counts and shares take in part of that weight.", "These states are calculated without spin–orbit coupling, which would split Pb 6p and Rb 4p.", "The remaining notes are on the crystal's structure and ground state.", "Without spin–orbit coupling, the gap in r²SCAN of a halide of Tl or Pb is typically about 10% too narrow.", "With spin–orbit coupling a gap in r²SCAN is usually too narrow, so it needn't be nearer the real one than the gap without."], "values": {"filled_shells": {"Rb 4p": {"electrons_per_atom": 5.9, "centre_eV": -8.07, "lower_mark_eV": -8.2, "upper_mark_eV": -7.7}, "Pb 6s": {"electrons_per_atom": 1.9, "centre_eV": -4.4, "lower_mark_eV": -6.4, "upper_mark_eV": -0.1}, "Pb 6p": {"electrons_per_atom": 0.7, "centre_eV": -3.34, "lower_mark_eV": -3.8, "upper_mark_eV": -2.6}, "F 2p": {"electrons_per_atom": 5.7, "centre_eV": -2.41, "lower_mark_eV": -3.6, "upper_mark_eV": -1.4}}, "shares_within_0.3_eV_of_the_valence_band_top_percent": {"F 2p": 64, "Pb 6s": 34, "the rest": 2}, "shares_within_0.3_eV_of_the_conduction_band_bottom_percent": {"Pb 6p": 67, "F 2p": 17, "Pb 6s": 1, "the rest": 15}, "shares_of_the_highest_filled_state_percent": {"F 2p": 67, "Pb 6s": 32, "the rest": 1}, "shares_of_the_lowest_empty_state_percent": {"Pb 6p": 66, "F 2p": 19, "the rest": 16}}, "structure": {"cell": {"a": 4.003, "c": 7.788}, "sites": [["Rb", "1a", 0, 0, 0], ["Li", "2h", 0.5, 0.5, 0.2338], ["Pb", "1b", 0, 0, 0.5], ["F", "1c", 0.5, 0.5, 0], ["F", "4i", 0, 0.5, 0.3001]], "relaxed_in": "r²SCAN", "starting_structure": "a calculated one from the Alexandria database"}, "ground_state": {"method": "r²SCAN", "program": "our DFT code", "energy_above_hull_meV_per_atom": 18, "magnetic_order": "none"}, "notes_on_the_results": {"notes": ["The highest energy at which Rb 4p holds most of the states is −7.76 eV, and the next band begins 1.15 eV above that."]}, "run_times": {"this_property": ["Our DFT code, r²SCAN single point with density of states (9 atoms, 144 k-points, 1,372-point k-mesh for the density of states): 9 s on 16 vCPUs (Intel Xeon)."]}}